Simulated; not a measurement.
{"formula": "SrNbF7", "space_group": "P2_1/m", "property": "lattice thermal conductivity", "of": {"temperature_K": 300}, "method": {"name": "the phonons' Boltzmann equation with three-phonon, four-phonon and isotope scattering, and wave-like tunnelling between branches, on forces from r²SCAN", "program": "The DFT code, phono3py 4.13 and FourPhonon 1.3, with our own scripts for the force constants", "known_error": "In our test of r²SCAN near 300 K on 7 crystals with such strongly damped phonons, it was typically a factor of 1.4 from the measured value, and mostly too low."}, "notes": ["The crystal is taken as perfectly ordered, and any mixing of its elements on one kind of site, as in a solid solution, would usually lower the conductivity, and greatly if their masses differ widely.", "The conductivity is a mean over directions, for the perfect lattice as it is at 0 K, whether or not that survives to this temperature.", "The force constants were fitted to the forces in 78 randomly displaced supercells, with Born charges found by perturbation theory with r²SCAN.", "The strongest bonds set the cubic forces' share, which says little of a loosely held atom.", "The carriers' medians are weighted by the heat that each mode carries, and that of the free path needn't be the product of the other two. These medians follow whichever modes still carry the heat, so more scattering can raise them.", "Branches are counted from the lowest at each wavevector.", "The phonons' mesh has 441 wavevectors, and a listed mode's share of the heat is that of all its equivalent wavevectors together. The modes nearest Γ also stand for the longer waves that the mesh misses, so their shares, and those of the lowest frequencies, depend on the mesh. The four-phonon rates are sampled at random, so the lifetime and share of a mode that is scattered mostly that way can be far off.", "Tunnelling between branches is in the conductivity, and is left out of the shares of the heat and of the medians.", "An element's sites are numbered in the order in which the structure lists them.", "Wavevectors q are in the reciprocal axes of the conventional cell.", "The remaining notes are on the crystal's structure and ground state.", "The gap of a halide in r²SCAN is typically 25 to 35% too narrow, by our tests."], "caution": "Some of these results are doubtful; see the notes after them.", "values": {"conductivity_W_per_m_K": 1.2, "conductivity_by_axis_W_per_m_K": {"a": 1.2, "b": 1.2, "c": 1.2}, "isotopically_pure_conductivity_W_per_m_K": 1.2, "conductivity_in_100_nm_grains_W_per_m_K": 1.1, "conductivity_by_axis_within_one_100_nm_grain_W_per_m_K": {"a": 1.1, "b": 1.1, "c": 1.1}, "frequency_below_which_heat_is_carried_in_100_nm_grains_cm-1": {"50%": 72, "90%": 473}, "percent_of_heat_by_the_lowest_three_branches_in_100_nm_grains": 46, "lattice_thermal_diffusivity_mm2_per_s": 0.45, "isochoric_heat_capacity_MJ_per_m3_K": 2.62, "heat_carriers": {"median_free_path_nm": 2.6, "median_speed_km_per_s": 2.1, "median_lifetime_ps": 1.4, "percent_of_heat_capacity_that_carries_half_the_heat": 2.1}, "frequency_below_which_heat_is_carried_cm-1": {"50%": 64, "90%": 462}, "percent_of_heat_by_frequency_cm-1": {"0 to 100": 67, "100 to 200": 16, "200 to 300": 3, "300 to 400": 4, "400 to 500": 2, "500 to 600": 3, "600 to 700": 5}, "percent_of_heat_by_branch": {"1": 17, "2": 19, "3": 14, "4": 8, "5": 3, "6": 2, "7 to 54": 37}, "modes_that_carry_the_most_heat": [{"branch": 3, "at": "q = (1/9, 0, 0)", "equivalent_wavevectors": 2, "frequency_cm-1": 33, "speed_km_per_s": 4.2, "lifetime_ps": 7.7, "percent_of_heat": 2.6}, {"branch": 3, "at": "q = (0, 0, 1/7)", "equivalent_wavevectors": 2, "frequency_cm-1": 34, "speed_km_per_s": 4.6, "lifetime_ps": 6.3, "percent_of_heat": 2.4}, {"branch": 3, "at": "q = (0, 1/7, 0)", "equivalent_wavevectors": 2, "frequency_cm-1": 32, "speed_km_per_s": 4.7, "lifetime_ps": 5.6, "percent_of_heat": 2.0}, {"branch": 1, "at": "q = (1/9, 0, −1/7)", "equivalent_wavevectors": 2, "frequency_cm-1": 25, "speed_km_per_s": 2.7, "lifetime_ps": 14, "percent_of_heat": 1.8}, {"branch": 2, "at": "q = (1/9, 0, 0)", "equivalent_wavevectors": 2, "frequency_cm-1": 24, "speed_km_per_s": 3.4, "lifetime_ps": 7.4, "percent_of_heat": 1.6}, {"branch": 2, "at": "q = (0, 0, 1/7)", "equivalent_wavevectors": 2, "frequency_cm-1": 21, "speed_km_per_s": 3.1, "lifetime_ps": 9.1, "percent_of_heat": 1.6}, {"branch": 2, "at": "q = (1/9, 1/7, 0)", "equivalent_wavevectors": 4, "frequency_cm-1": 29, "speed_km_per_s": 3.1, "lifetime_ps": 5.2, "percent_of_heat": 1.5}, {"branch": 2, "at": "q = (0, 1/7, 0)", "equivalent_wavevectors": 2, "frequency_cm-1": 17, "speed_km_per_s": 2.6, "lifetime_ps": 13, "percent_of_heat": 1.5}], "heat_capacity_weighted_anharmonic_linewidth_percent_of_frequency": 5.4, "cubic_forces_at_classical_thermal_displacements_percent_of_harmonic": 16, "four_phonon_percent_of_heat_carrying_phonons_scattering": 24, "tunnelling_percent_of_conductivity": 32}, "structure": {"cell": {"a": 4.872, "b": 7.216, "c": 6.716, "beta": 94.32}, "sites": [["Sr", "2e", 0.0312, 0.25, 0.3193], ["Nb", "2e", 0.4642, 0.25, 0.783], ["F", "2e", 0.1667, 0.25, 0.9546], ["F", "2e", 0.5812, 0.25, 0.5055], ["F", "2e", 0.6491, 0.25, 0.0525], ["F", "4f", 0.1908, 0.0756, 0.6418], ["F", "4f", 0.325, 0.5267, 0.2153]], "relaxed_in": "r²SCAN", "starting_structure": "a calculated one from the Open Quantum Materials Database"}, "ground_state": {"method": "r²SCAN", "program": "dft", "energy_above_hull_meV_per_atom": 0, "magnetic_order": "none"}, "notes_on_the_results": {"notes": ["The conductivity would be 26% higher without four-phonon scattering, and unchanged in the relaxation-time approximation.", "Our own correction for the longest sound waves, which phono3py's mesh samples poorly, gives 8% of the conductivity.", "The grains' walls are taken to scatter every phonon. The conductivity in grains includes 0.38 W/(m K) of tunnelling, which was calculated again with the walls' scattering added to the modes' widths. The values by axis within one grain include tunnelling.", "Tunnelling isn't calculated again for the mean values without four-phonon scattering and with one isotope of each element, but is held at 0.38 W/(m K).", "By the fitted force constants, the lowest optical mode at Γ is 43 cm⁻¹, with 88% of its kinetic energy on F (35% on F5 and 25% on F3); and the lowest mode of the waves that double the cell, at q = (1/2, 1/2, 1/2), is 43 cm⁻¹, with 67% of its kinetic energy on F (25% on F5 and 18% on F3), 16% on Nb and 16% on Sr. A mode can be low because its atoms are heavy, so these shares needn't show which atom is held most loosely.", "At 300 K its phonons are strongly damped. Heat then also shifts their frequencies, which is left out, and can change the value by a third or more.", "A separate calculation of its harmonic spectrum, by frozen waves, found no imaginary mode at its own wavevectors."]}, "run_times": {"this_property": ["Drawing of randomly displaced supercells: 3 s on 4 vCPUs (Intel Xeon).", "r²SCAN single point, 76 runs: from 5 s (54 atoms, 2×2×2 k-mesh) to 20 s (90 atoms, 2×2×2 k-mesh) on 16 vCPUs (AMD EPYC), summing to 13 min.", "r²SCAN single point, 6 runs (54 atoms): from 14 s (4 k-points) to 19 s (6 k-points) on 4 vCPUs (AMD EPYC), summing to 98 s.", "r²SCAN DFPT permittivity and Born charges with their ground state (18 atoms, 40 k-points, further k-points of its own for the field's response): 14 s on 16 vCPUs (AMD EPYC).", "phono3py and FourPhonon, phonon Boltzmann transport with three-phonon scattering and randomly sampled four-phonon processes, after a fit of force constants to given forces (18 atoms, 441 three-phonon q-points): 7.1 min on 16 vCPUs (AMD EPYC).", "Together these used 5.6 vCPU-hours."]}}